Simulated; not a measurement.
{"material": "amorphous Ba₀.₅Ta₀.₅O₁.₂₇N₀.₃₂ on 4H-SiC", "family": "amorphous insulators on GaN and silicon carbide", "design": {"channel": "4H-SiC", "host": "Ba", "guest": "Ta", "share": 0.5, "nitrogen": 0.2}, "what": "one periodic stack of amorphous Ba₀.₅Ta₀.₅O₁.₂₇N₀.₃₂ and 4H-SiC(0001), with two interfaces", "formula": "Ba17Ta17C120H24N13O52Si120", "method": "Quenched from the melt with the learned potential PET-MAD, and partly relaxed in r²SCAN with the channel's inner planes held. The barriers use this stack's line-up, HSE06 edges for the channel, and dielectric-dependent PBE0 edges for the vibrating glass. The channel is two mirrored halves, whose backs are capped with hydrogen and face each other across a gap.", "check_against_measurements": {"summary": "Barriers for holes were compared with 18 photoemission values from three groups, mostly of simple oxides on GaN. A change of insulator within one group's values was 0.63 eV off, against 1.03 eV for predicting no change, but among the metal oxides alone it was hardly better than predicting no change. Barriers for electrons failed the same check (1.6 eV off, no better than no change), and oxynitrides, the interface's own dipole and the other properties are unchecked.", "properties": {"barrier for holes": {"bar": "missed, with an error in a change of 0.63 eV, where 0.5 was allowed and predicting no change gives 1.03", "least_change_taken_as_resolved": "0.65 eV"}}, "failed": {"barrier for electrons": "an error in a change of 1.63 eV, against a bar of 0.50 and 1.60 for predicting no change"}}, "known_limit": "Against 12 measured cases on GaN and SiC, ten of this method's conduction edges were within about 0.8 eV, as often high as low. MgO's was about 3 eV too low, and that of an oxide of Al and Ti 1.5 eV too high. So a change in the barrier for electrons between insulators was no better than predicting none.", "caveats": ["By our own rule, a cell is partly crystallised if its cations' strongest Bragg peak is over half a perfect crystal's. Glassy ones have 0.15 to 0.4 of it, and some lie between.", "The hybrid's gaps of these glasses can miss those of real films by about 2 eV either way. Silica's is 9.9 eV against a measured 8.9 (Afanas'ev and Stesmans, 2000), and MgO's barriers on GaN are 2.3 eV for holes and 0.1 for electrons, against a measured 1.2 and 2.8 (Supardan and colleagues, 2019)."], "quench_ps": 13.8, "partly_crystallised": false, "strongest_bragg_peak_of_the_cations": 0.311, "barriers_ev": {"electrons": 0.585, "holes": 1.347}, "r2scan_gap_at_one_k_point_ev": 1.795, "largest_force_left_ev_angstrom": 0.255, "structure_from_learned_potential": {"lattice_angstrom": [[9.228, 5.328, 0.0], [-9.228, 5.328, 0.0], [0.0, 0.0, 47.686]], "sites_fractional": [["Si", 0.9875, 0.4925, 0.5723], ["Si", 0.1665, 0.8235, 0.5755], ["Si", 0.0072, 0.0056, 0.5741], ["Si", 0.1658, 0.348, 0.5768], ["Si", 0.3456, 0.672, 0.5728], ["Si", 0.3361, 0.1708, 0.5756], ["Si", 0.5001, 0.4976, 0.5747], ["Si", 0.672, 0.8353, 0.5764], ["Si", 0.5017, 0.0024, 0.5759], ["Si", 0.6636, 0.3308, 0.5748], ["Si", 0.8325, 0.6636, 0.5736], ["Si", 0.8294, 0.1648, 0.5746], ["C", 0.167, 0.6598, 0.5613], ["C", 0.3308, 0.9977, 0.563], ["C", 0.17, 0.1761, 0.5633], ["C", 0.3364, 0.5017, 0.5612], ["C", 0.5079, 0.8397, 0.5616], ["C", 0.5003, 0.3327, 0.561], ["C", 0.6667, 0.6667, 0.5619], ["C", 0.837, 0.0008, 0.5619], ["C", 0.6648, 0.1666, 0.561], ["C", 0.827, 0.498, 0.5602], ["C", 0.0027, 0.833, 0.562], ["C", 0.9958, 0.3307, 0.561], ["Si", 0.1669, 0.6656, 0.5218], ["Si", 0.3329, 0.9996, 0.5227], ["Si", 0.1674, 0.1692, 0.5226], ["Si", 0.3335, 0.4997, 0.5219], ["Si", 0.502, 0.835, 0.522], ["Si", 0.5001, 0.333, 0.5219], ["Si", 0.6664, 0.6667, 0.5222], ["Si", 0.8337, 1.0, 0.5222], ["Si", 0.666, 0.1665, 0.5219], ["Si", 0.8316, 0.4993, 0.5212], ["Si", 0.0007, 0.8334, 0.522], ["Si", 0.9995, 0.3325, 0.5218], ["C", 0.1667, 0.5, 0.5088], ["C", 0.3333, 0.8333, 0.5088], ["C", 0.1667, 1.0, 0.5088], ["C", 0.3333, 0.3333, 0.5088], ["C", 0.5, 0.6667, 0.5088], ["C", 0.5, 0.1667, 0.5088], ["C", 0.6667, 0.5, 0.5088], ["C", 0.8333, 0.8333, 0.5088], ["C", 0.6667, 1.0, 0.5088], ["C", 0.8333, 0.3333, 0.5088], ["C", 0.0, 0.6667, 0.5088], ["C", 0.0, 0.1667, 0.5088], ["Si", 0.1667, 0.5, 0.4691], ["Si", 0.3333, 0.8333, 0.4691], ["Si", 0.1667, 1.0, 0.4691], ["Si", 0.3333, 0.3333, 0.4691], ["Si", 0.5, 0.6667, 0.4691], ["Si", 0.5, 0.1667, 0.4691], ["Si", 0.6667, 0.5, 0.4691], ["Si", 0.8333, 0.8333, 0.4691], ["Si", 0.6667, 1.0, 0.4691], ["Si", 0.8333, 0.3333, 0.4691], ["Si", 0.0, 0.6667, 0.4691], ["Si", 0.0, 0.1667, 0.4691], ["C", 0.1667, 0.6667, 0.4559], ["C", 0.3333, 0.0, 0.4559], ["C", 0.1667, 0.1667, 0.4559], ["C", 0.3333, 0.5, 0.4559], ["C", 0.5, 0.8333, 0.4559], ["C", 0.5, 0.3333, 0.4559], ["C", 0.6667, 0.6667, 0.4559], ["C", 0.8333, 0.0, 0.4559], ["C", 0.6667, 0.1667, 0.4559], ["C", 0.8333, 0.5, 0.4559], ["C", 0.0, 0.8333, 0.4559], ["C", 0.0, 0.3333, 0.4559], ["Si", 0.1667, 0.6667, 0.4163], ["Si", 0.3333, 0.0, 0.4163], ["Si", 0.1667, 0.1667, 0.4163], ["Si", 0.3333, 0.5, 0.4163], ["Si", 0.5, 0.8333, 0.4163], ["Si", 0.5, 0.3333, 0.4163], ["Si", 0.6667, 0.6667, 0.4163], ["Si", 0.8333, 0.0, 0.4163], ["Si", 0.6667, 0.1667, 0.4163], ["Si", 0.8333, 0.5, 0.4163], ["Si", 0.0, 0.8333, 0.4163], ["Si", 0.0, 0.3333, 0.4163], ["C", 1.0, 0.5, 0.4032], ["C", 0.1667, 0.8333, 0.4032], ["C", 0.0, 0.0, 0.4032], ["C", 0.1667, 0.3333, 0.4032], ["C", 0.3333, 0.6667, 0.4032], ["C", 0.3333, 0.1667, 0.4032], ["C", 0.5, 0.5, 0.4032], ["C", 0.6667, 0.8333, 0.4032], ["C", 0.5, 1.0, 0.4032], ["C", 0.6667, 0.3333, 0.4032], ["C", 0.8333, 0.6667, 0.4032], ["C", 0.8333, 0.1667, 0.4032], ["Si", 1.0, 0.5, 0.3635], ["Si", 0.1667, 0.8333, 0.3635], ["Si", 0.0, 0.0, 0.3635], ["Si", 0.1667, 0.3333, 0.3635], ["Si", 0.3333, 0.6667, 0.3635], ["Si", 0.3333, 0.1667, 0.3635], ["Si", 0.5, 0.5, 0.3635], ["Si", 0.6667, 0.8333, 0.3635], ["Si", 0.5, 1.0, 0.3635], ["Si", 0.6667, 0.3333, 0.3635], ["Si", 0.8333, 0.6667, 0.3635], ["Si", 0.8333, 0.1667, 0.3635], ["C", 0.1667, 0.6667, 0.3503], ["C", 0.3333, 0.0, 0.3503], ["C", 0.1667, 0.1667, 0.3503], ["C", 0.3333, 0.5, 0.3503], ["C", 0.5, 0.8333, 0.3503], ["C", 0.5, 0.3333, 0.3503], ["C", 0.6667, 0.6667, 0.3503], ["C", 0.8333, 0.0, 0.3503], ["C", 0.6667, 0.1667, 0.3503], ["C", 0.8333, 0.5, 0.3503], ["C", 0.0, 0.8333, 0.3503], ["C", 0.0, 0.3333, 0.3503], ["H", 0.1667, 0.6667, 0.3278], ["H", 0.3333, 0.0, 0.3278], ["H", 0.1667, 0.1667, 0.3278], ["H", 0.3333, 0.5, 0.3278], ["H", 0.5, 0.8333, 0.3278], ["H", 0.5, 0.3333, 0.3278], ["H", 0.6667, 0.6667, 0.3278], ["H", 0.8333, 0.0, 0.3278], ["H", 0.6667, 0.1667, 0.3278], ["H", 0.8333, 0.5, 0.3278], ["H", 0.0, 0.8333, 0.3278], ["H", 0.0, 0.3333, 0.3278], ["Si", 0.9993, 0.4993, 0.9992], ["Si", 0.1678, 0.8313, 0.9997], ["Si", 0.0004, 0.0053, 0.9981], ["Si", 0.1685, 0.3364, 0.0001], ["Si", 0.3326, 0.6651, 0.0007], ["Si", 0.334, 0.1692, 0.9974], ["Si", 0.5013, 0.5041, 0.9982], ["Si", 0.6692, 0.8429, 0.9987], ["Si", 0.4984, 0.9992, 0.0082], ["Si", 0.6674, 0.3387, 0.9992], ["Si", 0.8305, 0.6692, 0.9993], ["Si", 0.8364, 0.1694, 0.0003], ["C", 0.1651, 0.6659, 0.0134], ["C", 0.3317, 0.0009, 0.0128], ["C", 0.1683, 0.1683, 0.0123], ["C", 0.3345, 0.5006, 0.0132], ["C", 0.4995, 0.8333, 0.014], ["C", 0.5001, 0.3351, 0.012], ["C", 0.6668, 0.6724, 0.0123], ["C", 0.8355, 0.0039, 0.0133], ["C", 0.667, 0.1688, 0.0123], ["C", 0.8339, 0.5027, 0.0128], ["C", 0.0013, 0.8363, 0.0112], ["C", 0.0006, 0.3355, 0.0134], ["Si", 0.1655, 0.6658, 0.0528], ["Si", 0.332, 0.0001, 0.0534], ["Si", 0.167, 0.1673, 0.0522], ["Si", 0.3334, 0.4995, 0.0527], ["Si", 0.5, 0.8323, 0.0538], ["Si", 0.4997, 0.3343, 0.052], ["Si", 0.6668, 0.6676, 0.0521], ["Si", 0.8345, 0.0006, 0.0526], ["Si", 0.6676, 0.1679, 0.0534], ["Si", 0.8335, 0.501, 0.0525], ["Si", 0.9998, 0.8337, 0.052], ["Si", 0.0007, 0.3339, 0.0528], ["C", 0.1667, 0.5, 0.0659], ["C", 0.3333, 0.8333, 0.0659], ["C", 0.1667, 1.0, 0.0659], ["C", 0.3333, 0.3333, 0.0659], ["C", 0.5, 0.6667, 0.0659], ["C", 0.5, 0.1667, 0.0659], ["C", 0.6667, 0.5, 0.0659], ["C", 0.8333, 0.8333, 0.0659], ["C", 0.6667, 1.0, 0.0659], ["C", 0.8333, 0.3333, 0.0659], ["C", 0.0, 0.6667, 0.0659], ["C", 0.0, 0.1667, 0.0659], ["Si", 0.1667, 0.5, 0.1056], ["Si", 0.3333, 0.8333, 0.1056], ["Si", 0.1667, 1.0, 0.1056], ["Si", 0.3333, 0.3333, 0.1056], ["Si", 0.5, 0.6667, 0.1056], ["Si", 0.5, 0.1667, 0.1056], ["Si", 0.6667, 0.5, 0.1056], ["Si", 0.8333, 0.8333, 0.1056], ["Si", 0.6667, 1.0, 0.1056], ["Si", 0.8333, 0.3333, 0.1056], ["Si", 0.0, 0.6667, 0.1056], ["Si", 0.0, 0.1667, 0.1056], ["C", 0.1667, 0.6667, 0.1188], ["C", 0.3333, 0.0, 0.1188], ["C", 0.1667, 0.1667, 0.1188], ["C", 0.3333, 0.5, 0.1188], ["C", 0.5, 0.8333, 0.1188], ["C", 0.5, 0.3333, 0.1188], ["C", 0.6667, 0.6667, 0.1188], ["C", 0.8333, 0.0, 0.1188], ["C", 0.6667, 0.1667, 0.1188], ["C", 0.8333, 0.5, 0.1188], ["C", 0.0, 0.8333, 0.1188], ["C", 0.0, 0.3333, 0.1188], ["Si", 0.1667, 0.6667, 0.1584], ["Si", 0.3333, 0.0, 0.1584], ["Si", 0.1667, 0.1667, 0.1584], ["Si", 0.3333, 0.5, 0.1584], ["Si", 0.5, 0.8333, 0.1584], ["Si", 0.5, 0.3333, 0.1584], ["Si", 0.6667, 0.6667, 0.1584], ["Si", 0.8333, 0.0, 0.1584], ["Si", 0.6667, 0.1667, 0.1584], ["Si", 0.8333, 0.5, 0.1584], ["Si", 0.0, 0.8333, 0.1584], ["Si", 0.0, 0.3333, 0.1584], ["C", 1.0, 0.5, 0.1715], ["C", 0.1667, 0.8333, 0.1715], ["C", 0.0, 0.0, 0.1715], ["C", 0.1667, 0.3333, 0.1715], ["C", 0.3333, 0.6667, 0.1715], ["C", 0.3333, 0.1667, 0.1715], ["C", 0.5, 0.5, 0.1715], ["C", 0.6667, 0.8333, 0.1715], ["C", 0.5, 1.0, 0.1715], ["C", 0.6667, 0.3333, 0.1715], ["C", 0.8333, 0.6667, 0.1715], ["C", 0.8333, 0.1667, 0.1715], ["Si", 1.0, 0.5, 0.2112], ["Si", 0.1667, 0.8333, 0.2112], ["Si", 0.0, 0.0, 0.2112], ["Si", 0.1667, 0.3333, 0.2112], ["Si", 0.3333, 0.6667, 0.2112], ["Si", 0.3333, 0.1667, 0.2112], ["Si", 0.5, 0.5, 0.2112], ["Si", 0.6667, 0.8333, 0.2112], ["Si", 0.5, 1.0, 0.2112], ["Si", 0.6667, 0.3333, 0.2112], ["Si", 0.8333, 0.6667, 0.2112], ["Si", 0.8333, 0.1667, 0.2112], ["C", 0.1667, 0.6667, 0.2244], ["C", 0.3333, 0.0, 0.2244], ["C", 0.1667, 0.1667, 0.2244], ["C", 0.3333, 0.5, 0.2244], ["C", 0.5, 0.8333, 0.2244], ["C", 0.5, 0.3333, 0.2244], ["C", 0.6667, 0.6667, 0.2244], ["C", 0.8333, 0.0, 0.2244], ["C", 0.6667, 0.1667, 0.2244], ["C", 0.8333, 0.5, 0.2244], ["C", 0.0, 0.8333, 0.2244], ["C", 0.0, 0.3333, 0.2244], ["H", 0.1667, 0.6667, 0.2469], ["H", 0.3333, 0.0, 0.2469], ["H", 0.1667, 0.1667, 0.2469], ["H", 0.3333, 0.5, 0.2469], ["H", 0.5, 0.8333, 0.2469], ["H", 0.5, 0.3333, 0.2469], ["H", 0.6667, 0.6667, 0.2469], ["H", 0.8333, 0.0, 0.2469], ["H", 0.6667, 0.1667, 0.2469], ["H", 0.8333, 0.5, 0.2469], ["H", 0.0, 0.8333, 0.2469], ["H", 0.0, 0.3333, 0.2469], ["O", 0.2573, 0.9858, 0.8457], ["O", 0.5017, 0.5086, 0.9646], ["Ta", 0.0014, 0.1788, 0.944], ["N", 0.6919, 0.836, 0.6123], ["O", 0.8341, 0.2874, 0.6568], ["O", 0.2662, 0.6813, 0.9091], ["O", 0.7376, 0.411, 0.9123], ["N", 0.1567, 0.5875, 0.6583], ["O", 0.5393, 0.2338, 0.8127], ["Ba", 0.3711, 0.9171, 0.8047], ["O", 0.9652, 0.491, 0.6065], ["N", 0.5437, 0.2218, 0.6571], ["O", 0.5975, 0.0189, 0.7269], ["O", 0.1606, 0.3968, 0.6097], ["Ta", 0.0989, 0.6276, 0.7736], ["Ta", 0.4288, 0.1278, 0.8646], ["Ba", 0.7921, 0.2561, 0.8269], ["O", 0.8204, 0.6586, 0.9644], ["O", 0.8979, 0.0628, 0.8537], ["N", 0.3948, 0.0917, 0.9019], ["N", 0.9059, 0.0601, 0.7639], ["O", 0.9334, 0.5603, 0.7434], ["O", 0.4122, 0.6261, 0.7054], ["O", 0.6135, 0.8042, 0.7519], ["N", 0.999, 0.5011, 0.9619], ["Ta", 0.5553, 0.2508, 0.7746], ["O", 0.6587, 0.325, 0.6093], ["N", 0.7281, 0.2308, 0.768], ["Ba", 0.0728, 0.0362, 0.8174], ["O", 0.1549, 0.3333, 0.9654], ["O", 0.3475, 0.1841, 0.6095], ["O", 0.5891, 0.4274, 0.7616], ["O", 0.3825, 0.0954, 0.7628], ["N", 0.5855, 0.6107, 0.8266], ["Ba", 0.0701, 0.2921, 0.6695], ["O", 0.1646, 0.2136, 0.7247], ["O", 0.1389, 0.2129, 0.9117], ["O", 0.878, 0.1425, 0.9099], ["Ta", 0.8398, 0.3581, 0.7366], ["Ta", 0.8473, 0.5246, 0.9418], ["Ta", 0.8554, 0.8347, 0.6259], ["Ta", 0.5626, 0.1142, 0.6967], ["O", 0.6619, 0.6576, 0.8846], ["Ta", 0.415, 0.6854, 0.7415], ["O", 0.571, 0.0742, 0.8586], ["O", 0.3688, 0.5207, 0.76], ["Ba", 0.155, 0.9524, 0.7349], ["O", 0.0489, 0.7752, 0.7812], ["N", 0.9934, 0.0217, 0.962], ["O", 0.6016, 0.0136, 0.6658], ["Ba", 0.6381, 0.8613, 0.8527], ["O", 0.8809, 0.8281, 0.6635], ["O", 0.0168, 0.9995, 0.6093], ["O", 0.163, 0.7863, 0.6095], ["O", 0.8411, 0.667, 0.6087], ["Ba", 0.2638, 0.9863, 0.6472], ["O", 0.3119, 0.2818, 0.6603], ["Ta", 0.6457, 0.5332, 0.8551], ["N", 0.6835, 0.3139, 0.7112], ["Ta", 0.0672, 0.2451, 0.7543], ["Ba", 0.0684, 0.6344, 0.8665], ["O", 0.1817, 0.2449, 0.7841], ["O", 0.6847, 0.3486, 0.9651], ["O", 0.8446, 0.182, 0.9659], ["O", 0.3321, 0.1546, 0.964], ["Ba", 0.7413, 0.6778, 0.781], ["Ba", 0.1402, 0.9588, 0.9242], ["O", 0.9554, 0.2919, 0.7203], ["Ta", 0.4791, 0.3483, 0.6393], ["N", 0.6421, 0.9715, 0.8002], ["Ba", 0.5312, 0.7015, 0.9299], ["Ta", 0.1599, 0.5883, 0.6208], ["Ta", 0.6702, 0.1681, 0.6358], ["Ba", 0.6439, 0.1405, 0.9261], ["O", 0.0437, 0.4137, 0.7693], ["O", 0.0137, 0.3718, 0.865], ["O", 0.8115, 0.162, 0.6082], ["Ta", 0.0301, 0.2156, 0.8767], ["O", 0.3605, 0.6844, 0.6074], ["O", 0.1844, 0.2444, 0.8537], ["O", 0.1718, 0.6329, 0.8104], ["O", 0.818, 0.5423, 0.8424], ["O", 0.4952, 0.4854, 0.6086], ["Ba", 0.4425, 0.3872, 0.7123], ["Ta", 0.7055, 0.0156, 0.7639], ["O", 0.5093, 0.0131, 0.6101], ["O", 0.3659, 0.0441, 0.7001], ["Ba", 0.8455, 0.5267, 0.6651], ["O", 0.0031, 0.667, 0.9195], ["N", 0.3286, 0.6659, 0.9655], ["Ta", 0.1834, 0.6647, 0.9442], ["O", 0.1814, 0.8258, 0.9649], ["O", 0.4982, 0.3369, 0.8647], ["Ba", 0.5023, 0.7235, 0.6554], ["O", 0.662, 0.8686, 0.9659], ["Ba", 0.4318, 0.3356, 0.9235], ["N", 0.2701, 0.7398, 0.7527], ["O", 0.593, 0.5123, 0.6618], ["Ba", 0.2977, 0.4625, 0.8152]]}, "structure_after_r2scan": {"lattice_angstrom": [[9.228, 5.328, 0.0], [-9.228, 5.328, 0.0], [0.0, 0.0, 47.686]], "sites_fractional": [["Si", 0.9866, 0.4925, 0.5726], ["Si", 0.1648, 0.8225, 0.5758], ["Si", 0.005, 0.0041, 0.5745], ["Si", 0.1651, 0.3466, 0.5769], ["Si", 0.3444, 0.671, 0.5732], ["Si", 0.3338, 0.1675, 0.5758], ["Si", 0.4976, 0.4948, 0.5751], ["Si", 0.669, 0.8333, 0.5763], ["Si", 0.4989, 0.0002, 0.5745], ["Si", 0.6638, 0.3292, 0.5744], ["Si", 0.8307, 0.6634, 0.5736], ["Si", 0.8293, 0.1649, 0.5744], ["C", 0.1659, 0.6595, 0.5615], ["C", 0.3286, 0.9961, 0.5627], ["C", 0.1685, 0.1744, 0.5636], ["C", 0.3354, 0.5009, 0.5614], ["C", 0.5055, 0.8377, 0.5614], ["C", 0.4989, 0.3305, 0.5613], ["C", 0.6642, 0.6645, 0.562], ["C", 0.8354, 0.0001, 0.5622], ["C", 0.6643, 0.1649, 0.5606], ["C", 0.8267, 0.498, 0.5604], ["C", 0.0013, 0.8323, 0.5623], ["C", 0.9953, 0.3307, 0.5612], ["Si", 0.1667, 0.6652, 0.5218], ["Si", 0.3322, 0.9992, 0.5225], ["Si", 0.1671, 0.169, 0.5228], ["Si", 0.3334, 0.4996, 0.522], ["Si", 0.5017, 0.8343, 0.5219], ["Si", 0.4999, 0.3327, 0.522], ["Si", 0.6658, 0.6662, 0.5223], ["Si", 0.8334, 0.9999, 0.5223], ["Si", 0.666, 0.1663, 0.5217], ["Si", 0.8315, 0.4993, 0.5213], ["Si", 0.0006, 0.8333, 0.5222], ["Si", 0.9994, 0.3324, 0.5219], ["C", 0.1667, 0.5, 0.5088], ["C", 0.3333, 0.8333, 0.5088], ["C", 0.1667, 1.0, 0.5088], ["C", 0.3333, 0.3333, 0.5088], ["C", 0.5, 0.6667, 0.5088], ["C", 0.5, 0.1667, 0.5088], ["C", 0.6667, 0.5, 0.5088], ["C", 0.8333, 0.8333, 0.5088], ["C", 0.6667, 1.0, 0.5088], ["C", 0.8333, 0.3333, 0.5088], ["C", 0.0, 0.6667, 0.5088], ["C", 0.0, 0.1667, 0.5088], ["Si", 0.1667, 0.5, 0.4691], ["Si", 0.3333, 0.8333, 0.4691], ["Si", 0.1667, 1.0, 0.4691], ["Si", 0.3333, 0.3333, 0.4691], ["Si", 0.5, 0.6667, 0.4691], ["Si", 0.5, 0.1667, 0.4691], ["Si", 0.6667, 0.5, 0.4691], ["Si", 0.8333, 0.8333, 0.4691], ["Si", 0.6667, 1.0, 0.4691], ["Si", 0.8333, 0.3333, 0.4691], ["Si", 0.0, 0.6667, 0.4691], ["Si", 0.0, 0.1667, 0.4691], ["C", 0.1667, 0.6667, 0.4559], ["C", 0.3333, 0.0, 0.4559], ["C", 0.1667, 0.1667, 0.4559], ["C", 0.3333, 0.5, 0.4559], ["C", 0.5, 0.8333, 0.4559], ["C", 0.5, 0.3333, 0.4559], ["C", 0.6667, 0.6667, 0.4559], ["C", 0.8333, 0.0, 0.4559], ["C", 0.6667, 0.1667, 0.4559], ["C", 0.8333, 0.5, 0.4559], ["C", 0.0, 0.8333, 0.4559], ["C", 0.0, 0.3333, 0.4559], ["Si", 0.1667, 0.6667, 0.4163], ["Si", 0.3333, 0.0, 0.4163], ["Si", 0.1667, 0.1667, 0.4163], ["Si", 0.3333, 0.5, 0.4163], ["Si", 0.5, 0.8333, 0.4163], ["Si", 0.5, 0.3333, 0.4163], ["Si", 0.6667, 0.6667, 0.4163], ["Si", 0.8333, 0.0, 0.4163], ["Si", 0.6667, 0.1667, 0.4163], ["Si", 0.8333, 0.5, 0.4163], ["Si", 0.0, 0.8333, 0.4163], ["Si", 0.0, 0.3333, 0.4163], ["C", 1.0, 0.5, 0.4032], ["C", 0.1667, 0.8333, 0.4032], ["C", 0.0, 0.0, 0.4032], ["C", 0.1667, 0.3333, 0.4032], ["C", 0.3333, 0.6667, 0.4032], ["C", 0.3333, 0.1667, 0.4032], ["C", 0.5, 0.5, 0.4032], ["C", 0.6667, 0.8333, 0.4032], ["C", 0.5, 1.0, 0.4032], ["C", 0.6667, 0.3333, 0.4032], ["C", 0.8333, 0.6667, 0.4032], ["C", 0.8333, 0.1667, 0.4032], ["Si", 1.0, 0.5, 0.3635], ["Si", 0.1667, 0.8333, 0.3635], ["Si", 0.0, 0.0, 0.3635], ["Si", 0.1667, 0.3333, 0.3635], ["Si", 0.3333, 0.6667, 0.3635], ["Si", 0.3333, 0.1667, 0.3635], ["Si", 0.5, 0.5, 0.3635], ["Si", 0.6667, 0.8333, 0.3635], ["Si", 0.5, 1.0, 0.3635], ["Si", 0.6667, 0.3333, 0.3635], ["Si", 0.8333, 0.6667, 0.3635], ["Si", 0.8333, 0.1667, 0.3635], ["C", 0.1667, 0.6667, 0.3503], ["C", 0.3333, 0.0, 0.3503], ["C", 0.1667, 0.1667, 0.3503], ["C", 0.3333, 0.5, 0.3503], ["C", 0.5, 0.8333, 0.3503], ["C", 0.5, 0.3333, 0.3503], ["C", 0.6667, 0.6667, 0.3503], ["C", 0.8333, 0.0, 0.3503], ["C", 0.6667, 0.1667, 0.3503], ["C", 0.8333, 0.5, 0.3503], ["C", 0.0, 0.8333, 0.3503], ["C", 0.0, 0.3333, 0.3503], ["H", 0.1667, 0.6667, 0.3278], ["H", 0.3333, 0.0, 0.3278], ["H", 0.1667, 0.1667, 0.3278], ["H", 0.3333, 0.5, 0.3278], ["H", 0.5, 0.8333, 0.3278], ["H", 0.5, 0.3333, 0.3278], ["H", 0.6667, 0.6667, 0.3278], ["H", 0.8333, 0.0, 0.3278], ["H", 0.6667, 0.1667, 0.3278], ["H", 0.8333, 0.5, 0.3278], ["H", 0.0, 0.8333, 0.3278], ["H", 0.0, 0.3333, 0.3278], ["Si", 0.9999, 0.4978, 0.9997], ["Si", 0.1687, 0.8306, 0.9996], ["Si", 0.0009, 0.0031, 0.9984], ["Si", 0.1684, 0.3345, 0.0004], ["Si", 0.333, 0.6647, 0.0009], ["Si", 0.3339, 0.1672, 0.998], ["Si", 0.5005, 0.5021, 0.9985], ["Si", 0.6684, 0.8417, 0.9987], ["Si", 0.4988, 0.9983, 0.0077], ["Si", 0.6672, 0.3374, 0.9994], ["Si", 0.8302, 0.667, 0.999], ["Si", 0.8374, 0.1678, 0.0004], ["C", 0.1655, 0.6652, 0.0136], ["C", 0.3321, 0.9996, 0.0131], ["C", 0.1684, 0.1671, 0.0127], ["C", 0.3343, 0.4995, 0.0134], ["C", 0.4996, 0.8327, 0.0142], ["C", 0.5003, 0.3339, 0.0123], ["C", 0.667, 0.6712, 0.0121], ["C", 0.8354, 0.0021, 0.0133], ["C", 0.6677, 0.1679, 0.0122], ["C", 0.8342, 0.5015, 0.0129], ["C", 0.0013, 0.8342, 0.0112], ["C", 0.0009, 0.3342, 0.0136], ["Si", 0.1655, 0.6656, 0.0528], ["Si", 0.3322, 0.9997, 0.0534], ["Si", 0.1671, 0.167, 0.0522], ["Si", 0.3332, 0.4992, 0.0526], ["Si", 0.4998, 0.8323, 0.0537], ["Si", 0.4998, 0.334, 0.052], ["Si", 0.667, 0.6676, 0.052], ["Si", 0.8345, 0.0002, 0.0525], ["Si", 0.6673, 0.1673, 0.0533], ["Si", 0.8334, 0.5008, 0.0525], ["Si", 0.9998, 0.8332, 0.0519], ["Si", 0.0007, 0.3336, 0.0528], ["C", 0.1667, 0.5, 0.0659], ["C", 0.3333, 0.8333, 0.0659], ["C", 0.1667, 1.0, 0.0659], ["C", 0.3333, 0.3333, 0.0659], ["C", 0.5, 0.6667, 0.0659], ["C", 0.5, 0.1667, 0.0659], ["C", 0.6667, 0.5, 0.0659], ["C", 0.8333, 0.8333, 0.0659], ["C", 0.6667, 1.0, 0.0659], ["C", 0.8333, 0.3333, 0.0659], ["C", 0.0, 0.6667, 0.0659], ["C", 0.0, 0.1667, 0.0659], ["Si", 0.1667, 0.5, 0.1056], ["Si", 0.3333, 0.8333, 0.1056], ["Si", 0.1667, 1.0, 0.1056], ["Si", 0.3333, 0.3333, 0.1056], ["Si", 0.5, 0.6667, 0.1056], ["Si", 0.5, 0.1667, 0.1056], ["Si", 0.6667, 0.5, 0.1056], ["Si", 0.8333, 0.8333, 0.1056], ["Si", 0.6667, 1.0, 0.1056], ["Si", 0.8333, 0.3333, 0.1056], ["Si", 0.0, 0.6667, 0.1056], ["Si", 0.0, 0.1667, 0.1056], ["C", 0.1667, 0.6667, 0.1188], ["C", 0.3333, 0.0, 0.1188], ["C", 0.1667, 0.1667, 0.1188], ["C", 0.3333, 0.5, 0.1188], ["C", 0.5, 0.8333, 0.1188], ["C", 0.5, 0.3333, 0.1188], ["C", 0.6667, 0.6667, 0.1188], ["C", 0.8333, 0.0, 0.1188], ["C", 0.6667, 0.1667, 0.1188], ["C", 0.8333, 0.5, 0.1188], ["C", 0.0, 0.8333, 0.1188], ["C", 0.0, 0.3333, 0.1188], ["Si", 0.1667, 0.6667, 0.1584], ["Si", 0.3333, 0.0, 0.1584], ["Si", 0.1667, 0.1667, 0.1584], ["Si", 0.3333, 0.5, 0.1584], ["Si", 0.5, 0.8333, 0.1584], ["Si", 0.5, 0.3333, 0.1584], ["Si", 0.6667, 0.6667, 0.1584], ["Si", 0.8333, 0.0, 0.1584], ["Si", 0.6667, 0.1667, 0.1584], ["Si", 0.8333, 0.5, 0.1584], ["Si", 0.0, 0.8333, 0.1584], ["Si", 0.0, 0.3333, 0.1584], ["C", 1.0, 0.5, 0.1715], ["C", 0.1667, 0.8333, 0.1715], ["C", 0.0, 0.0, 0.1715], ["C", 0.1667, 0.3333, 0.1715], ["C", 0.3333, 0.6667, 0.1715], ["C", 0.3333, 0.1667, 0.1715], ["C", 0.5, 0.5, 0.1715], ["C", 0.6667, 0.8333, 0.1715], ["C", 0.5, 1.0, 0.1715], ["C", 0.6667, 0.3333, 0.1715], ["C", 0.8333, 0.6667, 0.1715], ["C", 0.8333, 0.1667, 0.1715], ["Si", 1.0, 0.5, 0.2112], ["Si", 0.1667, 0.8333, 0.2112], ["Si", 0.0, 0.0, 0.2112], ["Si", 0.1667, 0.3333, 0.2112], ["Si", 0.3333, 0.6667, 0.2112], ["Si", 0.3333, 0.1667, 0.2112], ["Si", 0.5, 0.5, 0.2112], ["Si", 0.6667, 0.8333, 0.2112], ["Si", 0.5, 1.0, 0.2112], ["Si", 0.6667, 0.3333, 0.2112], ["Si", 0.8333, 0.6667, 0.2112], ["Si", 0.8333, 0.1667, 0.2112], ["C", 0.1667, 0.6667, 0.2244], ["C", 0.3333, 0.0, 0.2244], ["C", 0.1667, 0.1667, 0.2244], ["C", 0.3333, 0.5, 0.2244], ["C", 0.5, 0.8333, 0.2244], ["C", 0.5, 0.3333, 0.2244], ["C", 0.6667, 0.6667, 0.2244], ["C", 0.8333, 0.0, 0.2244], ["C", 0.6667, 0.1667, 0.2244], ["C", 0.8333, 0.5, 0.2244], ["C", 0.0, 0.8333, 0.2244], ["C", 0.0, 0.3333, 0.2244], ["H", 0.1667, 0.6667, 0.2469], ["H", 0.3333, 0.0, 0.2469], ["H", 0.1667, 0.1667, 0.2469], ["H", 0.3333, 0.5, 0.2469], ["H", 0.5, 0.8333, 0.2469], ["H", 0.5, 0.3333, 0.2469], ["H", 0.6667, 0.6667, 0.2469], ["H", 0.8333, 0.0, 0.2469], ["H", 0.6667, 0.1667, 0.2469], ["H", 0.8333, 0.5, 0.2469], ["H", 0.0, 0.8333, 0.2469], ["H", 0.0, 0.3333, 0.2469], ["O", 0.2549, 0.953, 0.8505], ["O", 0.4999, 0.5044, 0.965], ["Ta", 0.0051, 0.1738, 0.9442], ["N", 0.6839, 0.8316, 0.6124], ["O", 0.794, 0.2269, 0.6642], ["O", 0.2634, 0.6651, 0.9095], ["O", 0.749, 0.3974, 0.9124], ["N", 0.1527, 0.5869, 0.6589], ["O", 0.5296, 0.2039, 0.8193], ["Ba", 0.3693, 0.8823, 0.8089], ["O", 0.9648, 0.4903, 0.6071], ["N", 0.547, 0.2271, 0.6556], ["O", 0.6768, 0.0771, 0.7233], ["O", 0.1608, 0.3954, 0.61], ["Ta", 0.0884, 0.6008, 0.7786], ["Ta", 0.4293, 0.1058, 0.8667], ["Ba", 0.7956, 0.238, 0.8294], ["O", 0.8203, 0.6533, 0.9643], ["O", 0.8994, 0.0454, 0.854], ["N", 0.3989, 0.0786, 0.9044], ["N", 0.9013, 0.0437, 0.7667], ["O", 0.9036, 0.5129, 0.7556], ["O", 0.3676, 0.567, 0.7078], ["O", 0.5929, 0.8123, 0.7435], ["N", 0.0014, 0.4994, 0.9626], ["Ta", 0.5346, 0.2178, 0.7808], ["O", 0.6642, 0.3197, 0.6089], ["N", 0.7021, 0.1963, 0.7719], ["Ba", 0.0736, 0.0011, 0.8178], ["O", 0.1556, 0.3303, 0.9658], ["O", 0.343, 0.174, 0.6099], ["O", 0.5679, 0.3874, 0.7646], ["O", 0.3638, 0.055, 0.7706], ["N", 0.5859, 0.5862, 0.8296], ["Ba", 0.0789, 0.308, 0.6774], ["O", 0.1614, 0.1984, 0.7279], ["O", 0.1466, 0.21, 0.9129], ["O", 0.8828, 0.1268, 0.91], ["Ta", 0.815, 0.3259, 0.739], ["Ta", 0.8483, 0.5167, 0.942], ["Ta", 0.8476, 0.8333, 0.6265], ["Ta", 0.5976, 0.1333, 0.6936], ["O", 0.6688, 0.6339, 0.8872], ["Ta", 0.3982, 0.6584, 0.742], ["O", 0.5746, 0.0532, 0.8629], ["O", 0.4095, 0.5368, 0.7672], ["Ba", 0.1701, 0.9286, 0.7368], ["O", 0.0558, 0.7609, 0.7847], ["N", 0.9958, 0.0172, 0.9624], ["O", 0.555, 0.9877, 0.6622], ["Ba", 0.6433, 0.8395, 0.8542], ["O", 0.8481, 0.8096, 0.6641], ["O", 0.0104, 0.9966, 0.6097], ["O", 0.162, 0.7843, 0.6098], ["O", 0.8359, 0.6668, 0.6089], ["Ba", 0.2832, 0.9724, 0.6488], ["O", 0.2958, 0.2611, 0.6617], ["Ta", 0.6474, 0.5075, 0.8577], ["N", 0.7041, 0.3367, 0.7093], ["Ta", 0.0668, 0.2274, 0.7583], ["Ba", 0.0702, 0.6218, 0.8674], ["O", 0.1857, 0.2188, 0.7866], ["O", 0.685, 0.3457, 0.9653], ["O", 0.8496, 0.1805, 0.966], ["O", 0.3315, 0.1492, 0.9647], ["Ba", 0.6991, 0.6496, 0.7803], ["Ba", 0.1388, 0.9519, 0.9237], ["O", 0.971, 0.3041, 0.727], ["Ta", 0.46, 0.3365, 0.6396], ["N", 0.634, 0.9248, 0.8002], ["Ba", 0.5338, 0.6929, 0.9305], ["Ta", 0.1594, 0.584, 0.6213], ["Ta", 0.6582, 0.1513, 0.6335], ["Ba", 0.6455, 0.1221, 0.9267], ["O", 0.0578, 0.3909, 0.7787], ["O", 0.0358, 0.3589, 0.8639], ["O", 0.8117, 0.1647, 0.6085], ["Ta", 0.038, 0.197, 0.8767], ["O", 0.3588, 0.6836, 0.6079], ["O", 0.1888, 0.2083, 0.8555], ["O", 0.1685, 0.6156, 0.8153], ["O", 0.8156, 0.5082, 0.8452], ["O", 0.4873, 0.4779, 0.6091], ["Ba", 0.4417, 0.3558, 0.7127], ["Ta", 0.7034, 0.9988, 0.765], ["O", 0.5019, 0.0062, 0.6089], ["O", 0.4052, 0.0661, 0.7045], ["Ba", 0.8246, 0.5071, 0.659], ["O", 0.0054, 0.6627, 0.9202], ["N", 0.3317, 0.6674, 0.9657], ["Ta", 0.1837, 0.6605, 0.9443], ["O", 0.1836, 0.8243, 0.965], ["O", 0.4953, 0.3168, 0.868], ["Ba", 0.4985, 0.707, 0.6573], ["O", 0.6589, 0.8681, 0.9659], ["Ba", 0.4397, 0.3265, 0.9247], ["N", 0.2515, 0.705, 0.7546], ["O", 0.5717, 0.4992, 0.6629], ["Ba", 0.2882, 0.4365, 0.8185]]}, "definitions": "The barrier for holes is the channel's valence edge less the insulator's, and that for electrons is the insulator's conduction edge less the channel's. By our own rule, the glass's valence edge passes over one filled level for every 20 anions, which in oxides usually puts it 0.2 to 0.7 eV under the highest, and with nitrogen can put it further. Its conduction edge passes over up to as many empty levels that are spread over fewer than ten atoms.", "run_times": ["r²SCAN and HSE06 on the channel's crystal (8 atoms): 8 s on 16 vCPUs (Intel Xeon).", "melt, quench and vibrations of the glass with PET-MAD, 6 runs (93 atoms): 773 to 3,819 s each on 4 vCPUs (AMD EPYC, Intel Xeon).", "r²SCAN relaxation of the glass in the DFT code, 6 runs (93 atoms): 289 to 1,192 s each on 16 vCPUs (Intel Xeon).", "levels of the glass in the DFT code, once with HSE06 and twice with dielectric-dependent PBE0, 6 runs (93 atoms): 392 to 737 s each on 16 vCPUs (Intel Xeon).", "melt and quench of the insulator on the channel with PET-MAD, 10 runs (267 atoms): 1,171 to 1,638 s each on 16 vCPUs (AMD EPYC).", "r²SCAN relaxation of the stack in the DFT code, 10 runs (363 atoms): 217 to 881 s each on 16 vCPUs (Intel Xeon)."]}